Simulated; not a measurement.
{"material": "amorphous Ge₂₁As₇Te₇₂", "family": "chalcogenide glasses", "design": {"Ge": 21, "As": 7, "Sb": 0, "Si": 0, "Ga": 0, "chalcogens": {"Te": 100}}, "nominal_atomic_percent": {"Ge": 21, "As": 7, "Te": 72.0}, "method": "A learned potential (a NEP fitted to r²SCAN-D3) cooled 16 melts of about 400 atoms from 1400 K at 0.5 K/ps in LAMMPS. The melts were cooled under 0.1 GPa, which was then released. The densities and neighbours are the potential's, at 300 K, over the 16 that stayed amorphous. The mean coordination counts an atom's neighbours, which lie within 1.18 times the sum of the covalent radii. The neighbours are counted in the same way. The rest are means over small cells, which the potential quenched faster. r²SCAN-D3 in the DFT code relaxed the atoms without spin, in a cell whose volume the potential had set, and HSE06 was run on the result. A gap lies between a cell's highest filled and lowest empty levels at Γ. The gap without tail states leaves about four orbitals per hundred atoms out of each band. The formation energy is from the elements' crystals, with no correction. The quench is many orders of magnitude faster than any real melt's, and the glass has no hydrogen or pores, so a deposited film may be denser or lighter. This composition may crystallise or unmix when it is really melted. In tests r²SCAN-D3 lowered the potential's resting cells by 20 to 75 meV/atom, so the potential's structures are approximate.", "check_against_measurements": {"summary": "This method's density was compared with 44 bulk chalcogenide glasses. It was 5% low on average and 12% low at worst, and a change between any two was off by 4.4% (root mean square). Between like glasses of one series it did no better than keeping the volume of an atom constant. The error follows the composition, for a reason that is unchecked. Ge–As–Se glasses with at most 25% Ge and at least 60% Se were 6 to 10% too light and GeS₂ 12%, while selenides with 33 to 40% Ge were within 2%, glasses with Ga within about 3%, and tellurides 0 to 5% too light. The number density is the same quantity over the known mean mass, so it has the same errors. No deposited film was compared, and nor was any gap, formation energy or coordination number.", "properties": {"density": {"bar": "met", "least_change_taken_as_resolved": "13%"}, "number density": {"bar": "met", "least_change_taken_as_resolved": "13%"}}}, "density_g_per_cm3": {"mean": 5.319, "standard_error": 0.009}, "atoms_per_nm3": {"mean": 28.504, "standard_error": 0.046}, "mean_coordination": {"mean": 2.638, "standard_error": 0.006}, "formation_energy_ev_per_atom": {"mean": 0.067, "standard_error": 0.003}, "r2scan_gap_ev": {"mean": 0.526, "standard_error": 0.06}, "r2scan_gap_without_tail_states_ev": {"mean": 0.98, "standard_error": 0.036}, "hse06_gap_ev": {"mean": 0.792, "standard_error": 0.083}, "hse06_gap_without_tail_states_ev": {"mean": 1.317, "standard_error": 0.04}, "each_glass_density_g_per_cm3": [5.32, 5.321, 5.338, 5.304, 5.285, 5.292, 5.32, 5.382, 5.316, 5.328, 5.282, 5.347, 5.334, 5.269, 5.276, 5.387], "neighbours": {"As": {"As": {"number": 0.263, "distance_angstrom": 2.526}, "Ge": {"number": 0.52, "distance_angstrom": 2.509}, "Te": {"number": 2.237, "distance_angstrom": 2.671}}, "Ge": {"As": {"number": 0.173, "distance_angstrom": 2.509}, "Ge": {"number": 0.147, "distance_angstrom": 2.53}, "Te": {"number": 3.6, "distance_angstrom": 2.659}}, "Te": {"As": {"number": 0.217, "distance_angstrom": 2.671}, "Ge": {"number": 1.05, "distance_angstrom": 2.659}, "Te": {"number": 0.959, "distance_angstrom": 2.889}}}, "small_cells": {"asked": 6, "relaxed": 6, "with_hse06": 6, "whose_relaxation_ended_early": 0, "with_crystalline_order": 0}, "run_times": ["a learned potential's quench at 0.5 K/ps in LAMMPS, 4 melts to a run, 4 runs (400 atoms): 6,680 to 6,703 s each on 4 vCPUs (AMD EPYC).", "a learned potential's quench of 6 small cells in LAMMPS (81 atoms): 239 s on 4 vCPUs (AMD EPYC).", "r²SCAN-D3 relaxation, 6 runs (78 to 82 atoms): 247 to 525 s each on 16 vCPUs (AMD EPYC, Intel Xeon).", "r²SCAN-D3 single point, 6 runs (78 to 82 atoms): 10 to 41 s each on 16 vCPUs (AMD EPYC, Intel Xeon).", "HSE06 single point, 6 runs (78 to 82 atoms): 28 to 47 s each on 16 vCPUs (AMD EPYC)."]}